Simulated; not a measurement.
{"formula": "Ca3NpHf2N6", "space_group": "C2/m", "property": "band gap", "method": {"name": "HSE06, without phonons or spin–orbit coupling", "program": "dft", "known_error": "We have no test on such magnets, and in our tests on four magnetic dioxides of actinides HSE06 missed the measured gap by 0.3 eV on average."}, "notes": ["Whether the gap is direct is judged in the zone of the magnetic cell, which is twice as large as the crystal's primitive cell and folds its bands.", "HSE06 with spin–orbit coupling isn't set up here for magnets.", "Spin–orbit coupling, which is left out, splits a partly filled f shell, and may change this gap markedly.", "The remaining notes are on the crystal's structure and ground state.", "A partly filled 5f shell has several states in r²SCAN, and a calculation can end in one that is up to 0.1 eV per atom above the lowest, with another gap and another ranking of the magnetic orders. In our tests, r²SCAN's volumes for metals with moments on uranium, plutonium or americium ran from 6% too small to 15% too large.", "The ground state's moments on neptunium are the spins alone, without the orbital moments that spin–orbit coupling brings. The real moments on neptunium, and their order, may be quite different, and in many such metals they vanish.", "DFT can miss strong correlation in the 5f bands of neptunium, so the real states at the Fermi level may be quite different.", "r²SCAN can give a metal moments that are too large, or that the real one lacks, and can choose the wrong order."], "caution": "The crystal's structure or ground state is in some doubt; see the notes after the results.", "values": {"band_gap_eV": 0.77, "gap_type": "direct", "least_direct_gap_eV": 0.77, "band_gap_with_spin_orbit_eV": null}, "structure": {"cell": {"a": 14.797, "b": 3.355, "c": 6.845, "beta": 104.42}, "sites": [["Ca", "2a", 0, 0, 0], ["Ca", "4i", 0.331, 0, 0.6678], ["Np", "2c", 0, 0, 0.5], ["Hf", "4i", 0.3305, 0, 0.1591], ["N", "4i", 0.1628, 0, 0.6132], ["N", "4i", 0.176, 0, 0.0654], ["N", "4i", 0.4869, 0, 0.257]], "relaxed_in": "r²SCAN", "starting_structure": "a calculated one from the Alexandria database"}, "ground_state": {"method": "r²SCAN", "program": "dft", "energy_above_hull_meV_per_atom": 18, "band_gap_eV": 0.0, "band_gap_with_spin_orbit_eV": 0.0, "magnetic_order": "antiferromagnetic", "kind_of_order_is_decided_in_this_method": false}, "notes_on_the_results": {"notes": ["The structure was relaxed as a metal's, since r²SCAN leaves it no gap.", "The remaining notes are on the crystal's structure and ground state.", "The magnetic order is undecided, since the lowest states are too close to rank with confidence.", "The ground state's bands, in r²SCAN, touch or overlap only slightly, and that functional can close a real gap."]}, "run_times": {"this_property": ["HSE06 single point with band energies, 2 runs (24 atoms, 54 k-points, spin-polarised): 26 min (bands at 7 k-points) and 31 min (bands at 5 k-points) on 16 vCPUs (Intel Xeon).", "HSE06 single point with band energies (24 atoms, 54 k-points, bands at 7 k-points, spin-polarised): 26 min on 32 vCPUs (Intel Xeon).", "PBEsol+U single point, 2 runs (24 atoms, 10 k-points, spin-polarised): 21 s to 3.0 min each on 4 vCPUs (Intel Xeon).", "PBEsol+U search for the lowest filling of the orbitals (24 atoms, 10 k-points, spin-polarised, light settings): 2.5 min on 4 vCPUs (Intel Xeon).", "Together these used 29 vCPU-hours."]}}